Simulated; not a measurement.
{"formula": "MnV4O12", "space_group": "P1", "property": "refractive index and optical absorption", "method": {"name": "r²SCAN+U by independent particles, moved to HSE06's gap, without excitons, local fields, phonons or spin–orbit coupling", "program": "dft", "known_error": "We have no test on magnets, and in our tests on 54 other crystals with direct gaps over 1.2 eV, it missed the refractive index measured below the gap by 3% on average."}, "notes": ["In a magnet one shift for all transitions is crude, and those within an ion's own shell, which colour many such crystals, are missing.", "The onsets share the error of HSE06's gap. In our tests on 44 magnetic insulators of 3d metals, HSE06 missed the measured gap, mostly an edge of absorption, by 0.7 eV on average, and was usually too wide.", "The remaining notes are on the crystal's structure and ground state.", "In our tests on oxides, the gap in r²SCAN with a U missed measured ones by 0.5 eV on average, and was about as often too wide as too narrow.", "r²SCAN+U can choose the wrong magnetic order, or give one to a crystal that really has none."], "structure": {"cell": {"a": 4.842, "b": 5.239, "c": 7.332, "alpha": 83.16, "beta": 88.87, "gamma": 88.87}, "sites": [["Mn", "1a", -0.001, -0.0025, -0.0002], ["V", "1a", 0.0126, 0.5984, 0.7774], ["V", "1a", 0.4712, 0.1007, 0.2851], ["V", "1a", 0.5162, 0.1284, 0.7699], ["V", "1a", 0.9764, 0.5876, 0.3072], ["O", "1a", 0.1133, 0.668, 0.0685], ["O", "1a", 0.1977, 0.9552, 0.7758], ["O", "1a", 0.1917, 0.3388, 0.3641], ["O", "1a", 0.3208, 0.8429, 0.3743], ["O", "1a", 0.3211, 0.4533, 0.7516], ["O", "1a", 0.3329, 0.1415, 0.0663], ["O", "1a", 0.6151, 0.1279, 0.5606], ["O", "1a", 0.6902, 0.4506, 0.2637], ["O", "1a", 0.7176, 0.8518, 0.8786], ["O", "1a", 0.8133, 0.9684, 0.2267], ["O", "1a", 0.8273, 0.3141, 0.8771], ["O", "1a", 0.8903, 0.6463, 0.5668]], "relaxed_in": "r²SCAN+U (U = 1.7 eV on Mn and 1 eV on V)", "starting_structure": "a calculated one from the Materials Project"}, "values": {"refractive_index_at_long_wavelengths": 2.53, "electronic_permittivity": 6.41, "refractive_index_at_589_nm": 2.7, "refractive_index_at_589_nm_by_polarisation": {"at 40° from b": 2.55, "at 53° from c": 2.73, "at 33° from a": 2.83}, "birefringence_at_long_wavelengths": 0.236, "birefringence_at_589_nm": 0.289, "abbe_number": 11, "onset_of_direct_absorption_at_1_per_μm_eV": 3.06, "onset_above_band_gap_eV": 0.07, "onset_of_direct_absorption_at_10_per_μm_eV": 3.54, "direct_absorption_at_589_nm_per_μm": 0, "efficiency_of_an_ideal_solar_cell_0.5_μm_thick_by_direct_absorption_percent": 3.8}, "ground_state": {"method": "r²SCAN+U", "program": "dft", "energy_above_hull_meV_per_atom": 70, "magnetic_order": "antiferromagnetic"}, "notes_on_the_results": {"notes": ["Every transition is moved up by 1.05 eV, which makes the least direct gap 3.01 eV, as in HSE06. The band gap in HSE06 is 2.99 eV, and without phonons nothing is absorbed between the two. The calculated cell, of 34 atoms, is nearly 4 copies of a smaller one, whose bands it folds together, so the least direct gap here may be an indirect gap of that smaller cell.", "The transition across r²SCAN+U's least direct gap is weak: its Kane energy 2|p|²/m is 0.02 eV, as a mean over polarisations. The first transition at that point whose mean Kane energy is 1 eV or more lies 2.20 eV higher.", "Some polarisation reaches 1 per μm at 3.02 eV, and at 3.18 eV all of them do, a spread of 0.16 eV. The first polarisation lies at 49° from a and the last at 33° from b, 76° apart.", "Up to 10 eV, the mean ε₂, smoothed by 0.1 eV, has a peak of 10 at 4.8 eV.", "Sunlight (AM1.5G) offers 1.9 mA/cm² above the band gap of 2.99 eV, of which a film 500 nm thick on a mirror, with no reflection at its front, absorbs 1.5. With only the radiative loss of a perfect absorber with that gap, a film's efficiency would be 3.8%."]}, "run_times": {"this_property": ["HSE06 single point with band energies (34 atoms, 3×3×3 k-mesh, bands at 9 k-points, spin-polarised): 2.8 min on 16 vCPUs (AMD EPYC).", "r²SCAN+U single point with independent-particle optics (34 atoms, 108 k-points, 276 bands, k·p interpolation between the k-points, spin-polarised): 4.8 min on 16 vCPUs (AMD EPYC).", "r²SCAN+U single point with independent-particle optics (34 atoms, 108 k-points, 1 k-point for the optics, 96 empty bands, spin-polarised): 2.4 min on 16 vCPUs (AMD EPYC).", "Together these used 2.7 vCPU-hours."]}}